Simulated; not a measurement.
{"formula": "K2Li14Zr3O14", "space_group": "Immm", "property": "infrared spectrum", "method": {"name": "r²SCAN, from the harmonic vibrations at Γ and the Born charges", "program": "dft", "known_error": "In our tests of r²SCAN on 200 measured infrared and Raman lines of 41 crystals, half of the frequencies were within 1.6% and nine in ten within 7%, soft ones worst, but no intensity was compared with a measurement."}, "notes": ["By symmetry, the optical modes are 15Ag + 10B1g + 11B2g + 12B3g, seen in Raman spectra alone; 15B1u + 14B2u + 12B3u, seen in infrared spectra alone; and 7Au, seen in neither.", "Only a few kinds of bond are examined in naming a mode's motion, so it may also stretch others.", "The lines are at their harmonic, transverse frequencies. Stability away from Γ wasn't calculated. Intensities are areas, averaged over directions and for a mole of the formula as it's written. A relative one has the largest as 100, and is null where symmetry forbids the line. Brackets give the direction of the field that is absorbed. Only the main shares of the kinetic energy are given.", "The remaining notes are on the crystal's structure and ground state.", "The gap in r²SCAN is typically 20 to 30% too narrow, by our tests."], "structure": {"cell": {"a": 7.25, "b": 7.773, "c": 12.468}, "sites": [["K", "4e", 0.2623, 0, 0], ["Li", "4g", 0, 0.3458, 0], ["Li", "8l", 0, 0.3581, 0.2706], ["Li", "16o", 0.2274, 0.3411, 0.1354], ["Zr", "2c", 0.5, 0.5, 0], ["Zr", "4i", 0, 0, 0.2277], ["O", "4f", 0.2121, 0.5, 0], ["O", "8l", 0, 0.1799, 0.3721], ["O", "8l", 0, 0.2093, 0.129], ["O", "8m", 0.2863, 0, 0.2453]], "relaxed_in": "r²SCAN", "starting_structure": "a measured one from the Crystallography Open Database"}, "values": {"infrared_active_lines": 41, "strongest_line_cm-1": 517, "its_intensity_km_per_mol": 4236, "total_intensity_km_per_mol": 20224, "highest_polar_longitudinal_frequency_cm-1": 760, "lines": [{"frequency_cm-1": 46, "symmetry": "B1g", "relative_intensity": null, "raman_active": true, "kinetic_energy": "K 73%"}, {"frequency_cm-1": 78, "symmetry": "B3u (∥ a)", "relative_intensity": 2, "raman_active": false, "kinetic_energy": "K 88%"}, {"frequency_cm-1": 86, "symmetry": "B2u (∥ b)", "relative_intensity": 4, "raman_active": false, "kinetic_energy": "K 86%"}, {"frequency_cm-1": 94, "symmetry": "B2g", "relative_intensity": null, "raman_active": true, "kinetic_energy": "K 90%"}, {"frequency_cm-1": 113, "symmetry": "B1u (∥ c)", "relative_intensity": 7, "raman_active": false, "kinetic_energy": "K 84%"}, {"frequency_cm-1": 123, "symmetry": "Ag", "relative_intensity": null, "raman_active": true, "kinetic_energy": "K 91%"}, {"frequency_cm-1": 129, "symmetry": "B1g", "relative_intensity": null, "raman_active": true, "kinetic_energy": "O 45%, Li 29%, K 26%"}, {"frequency_cm-1": 130, "symmetry": "B3g", "relative_intensity": null, "raman_active": true, "kinetic_energy": "Li 38%, Zr 37%, O 25%"}, {"frequency_cm-1": 136, "symmetry": "B2u (∥ b)", "relative_intensity": 0, "raman_active": false, "kinetic_energy": "Zr 83%"}, {"frequency_cm-1": 167, "symmetry": "B2g", "relative_intensity": null, "raman_active": true, "kinetic_energy": "Zr 68%, O 20%"}, {"frequency_cm-1": 175, "symmetry": "B3u (∥ a)", "relative_intensity": 0, "raman_active": false, "kinetic_energy": "Zr 69%, O 21%"}, {"frequency_cm-1": 178, "symmetry": "B3g", "relative_intensity": null, "raman_active": true, "kinetic_energy": "O 59%, Zr 30%"}, {"frequency_cm-1": 187, "symmetry": "Ag", "relative_intensity": null, "raman_active": true, "kinetic_energy": "Zr 66%, O 22%"}, {"frequency_cm-1": 217, "symmetry": "B1u (∥ c)", "relative_intensity": 0, "raman_active": false, "kinetic_energy": "Zr 56%, O 28%, Li 16%"}, {"frequency_cm-1": 221, "symmetry": "B2u (∥ b)", "relative_intensity": 4, "raman_active": false, "kinetic_energy": "O 72%, Li 22%"}, {"frequency_cm-1": 222, "symmetry": "B3g", "relative_intensity": null, "raman_active": true, "kinetic_energy": "O 56%, Li 30%"}, {"frequency_cm-1": 236, "symmetry": "B1u (∥ c)", "relative_intensity": 32, "raman_active": false, "kinetic_energy": "Zr 53%, O 35%"}, {"frequency_cm-1": 246, "symmetry": "B2g", "relative_intensity": null, "raman_active": true, "kinetic_energy": "O 75%, Li 24%"}, {"frequency_cm-1": 247, "symmetry": "Ag", "relative_intensity": null, "raman_active": true, "kinetic_energy": "O 65%, Li 22%"}, {"frequency_cm-1": 248, "symmetry": "B1g", "relative_intensity": null, "raman_active": true, "kinetic_energy": "Li 51%, O 49%", "motion": "stretches Li–O"}, {"frequency_cm-1": 249, "symmetry": "Au", "relative_intensity": null, "raman_active": false, "kinetic_energy": "Li 85%, O 15%"}, {"frequency_cm-1": 250, "symmetry": "B2u (∥ b)", "relative_intensity": 6, "raman_active": false, "kinetic_energy": "Li 82%", "motion": "stretches Li–O"}, {"frequency_cm-1": 251, "symmetry": "B3u (∥ a)", "relative_intensity": 2, "raman_active": false, "kinetic_energy": "O 65%, Li 18%, Zr 16%"}, {"frequency_cm-1": 272, "symmetry": "B2u (∥ b)", "relative_intensity": 12, "raman_active": false, "kinetic_energy": "O 64%, Li 20%, Zr 16%"}, {"frequency_cm-1": 275, "symmetry": "B3g", "relative_intensity": null, "raman_active": true, "kinetic_energy": "O 58%, Li 39%"}, {"frequency_cm-1": 280, "symmetry": "B3u (∥ a)", "relative_intensity": 6, "raman_active": false, "kinetic_energy": "Li 51%, Zr 27%, O 22%"}, {"frequency_cm-1": 282, "symmetry": "B1g", "relative_intensity": null, "raman_active": true, "kinetic_energy": "O 86%"}, {"frequency_cm-1": 286, "symmetry": "B2u (∥ b)", "relative_intensity": 0, "raman_active": false, "kinetic_energy": "O 51%, Li 39%"}, {"frequency_cm-1": 287, "symmetry": "Au", "relative_intensity": null, "raman_active": false, "kinetic_energy": "O 73%, Li 27%"}, {"frequency_cm-1": 287, "symmetry": "B2g", "relative_intensity": null, "raman_active": true, "kinetic_energy": "O 89%", "motion": "stretches Li–O"}, {"frequency_cm-1": 295, "symmetry": "B3g", "relative_intensity": null, "raman_active": true, "kinetic_energy": "Li 71%, O 28%"}, {"frequency_cm-1": 299, "symmetry": "B1u (∥ c)", "relative_intensity": 5, "raman_active": false, "kinetic_energy": "O 70%, Zr 22%"}, {"frequency_cm-1": 312, "symmetry": "B1u (∥ c)", "relative_intensity": 10, "raman_active": false, "kinetic_energy": "O 58%, Li 38%", "motion": "stretches Li–O"}, {"frequency_cm-1": 320, "symmetry": "Au", "relative_intensity": null, "raman_active": false, "kinetic_energy": "O 77%, Li 23%"}, {"frequency_cm-1": 323, "symmetry": "Ag", "relative_intensity": null, "raman_active": true, "kinetic_energy": "O 54%, Li 45%", "motion": "stretches Li–O"}, {"frequency_cm-1": 327, "symmetry": "B2g", "relative_intensity": null, "raman_active": true, "kinetic_energy": "Li 51%, O 49%"}, {"frequency_cm-1": 327, "symmetry": "B1u (∥ c)", "relative_intensity": 6, "raman_active": false, "kinetic_energy": "Li 62%, O 36%"}, {"frequency_cm-1": 334, "symmetry": "B3g", "relative_intensity": null, "raman_active": true, "kinetic_energy": "O 57%, Li 43%"}, {"frequency_cm-1": 349, "symmetry": "B3u (∥ a)", "relative_intensity": 11, "raman_active": false, "kinetic_energy": "Li 44%, O 42%"}, {"frequency_cm-1": 353, "symmetry": "B1u (∥ c)", "relative_intensity": 19, "raman_active": false, "kinetic_energy": "O 91%"}, {"frequency_cm-1": 353, "symmetry": "B2g", "relative_intensity": null, "raman_active": true, "kinetic_energy": "O 78%, Li 22%"}, {"frequency_cm-1": 357, "symmetry": "B2u (∥ b)", "relative_intensity": 7, "raman_active": false, "kinetic_energy": "O 82%"}, {"frequency_cm-1": 358, "symmetry": "Ag", "relative_intensity": null, "raman_active": true, "kinetic_energy": "O 50%, Li 46%"}, {"frequency_cm-1": 360, "symmetry": "Au", "relative_intensity": null, "raman_active": false, "kinetic_energy": "O 93%"}, {"frequency_cm-1": 376, "symmetry": "B1g", "relative_intensity": null, "raman_active": true, "kinetic_energy": "O 72%, Li 28%"}, {"frequency_cm-1": 378, "symmetry": "B2u (∥ b)", "relative_intensity": 8, "raman_active": false, "kinetic_energy": "Li 56%, O 37%"}, {"frequency_cm-1": 380, "symmetry": "Ag", "relative_intensity": null, "raman_active": true, "kinetic_energy": "O 59%, Li 40%"}, {"frequency_cm-1": 397, "symmetry": "B1g", "relative_intensity": null, "raman_active": true, "kinetic_energy": "Li 70%, O 30%", "motion": "stretches Li–O"}, {"frequency_cm-1": 406, "symmetry": "Au", "relative_intensity": null, "raman_active": false, "kinetic_energy": "Li 80%, O 20%", "motion": "stretches Li–O"}, {"frequency_cm-1": 415, "symmetry": "B2u (∥ b)", "relative_intensity": 12, "raman_active": false, "kinetic_energy": "Li 78%, O 20%", "motion": "stretches Li–O"}, {"frequency_cm-1": 416, "symmetry": "B3u (∥ a)", "relative_intensity": 1, "raman_active": false, "kinetic_energy": "O 76%, Li 22%"}, {"frequency_cm-1": 421, "symmetry": "B3u (∥ a)", "relative_intensity": 31, "raman_active": false, "kinetic_energy": "O 70%, Li 29%", "motion": "stretches Li–O"}, {"frequency_cm-1": 425, "symmetry": "B2g", "relative_intensity": null, "raman_active": true, "kinetic_energy": "Li 58%, O 33%"}, {"frequency_cm-1": 446, "symmetry": "Ag", "relative_intensity": null, "raman_active": true, "kinetic_energy": "O 52%, Li 47%"}, {"frequency_cm-1": 448, "symmetry": "B2g", "relative_intensity": null, "raman_active": true, "kinetic_energy": "O 74%, Li 26%"}, {"frequency_cm-1": 449, "symmetry": "B3g", "relative_intensity": null, "raman_active": true, "kinetic_energy": "Li 86%", "motion": "stretches Li–O"}, {"frequency_cm-1": 465, "symmetry": "B1g", "relative_intensity": null, "raman_active": true, "kinetic_energy": "Li 58%, O 42%", "motion": "stretches Li–O"}, {"frequency_cm-1": 469, "symmetry": "B2u (∥ b)", "relative_intensity": 5, "raman_active": false, "kinetic_energy": "O 64%, Li 33%"}, {"frequency_cm-1": 471, "symmetry": "B1u (∥ c)", "relative_intensity": 0, "raman_active": false, "kinetic_energy": "Li 73%, O 23%"}, {"frequency_cm-1": 482, "symmetry": "B1g", "relative_intensity": null, "raman_active": true, "kinetic_energy": "O 58%, Li 42%"}, {"frequency_cm-1": 483, "symmetry": "B3g", "relative_intensity": null, "raman_active": true, "kinetic_energy": "Li 89%", "motion": "stretches Li–O"}, {"frequency_cm-1": 486, "symmetry": "B1u (∥ c)", "relative_intensity": 55, "raman_active": false, "kinetic_energy": "O 58%, Li 41%"}, {"frequency_cm-1": 492, "symmetry": "Ag", "relative_intensity": null, "raman_active": true, "kinetic_energy": "Li 79%, O 20%", "motion": "stretches Li–O"}, {"frequency_cm-1": 499, "symmetry": "B3u (∥ a)", "relative_intensity": 2, "raman_active": false, "kinetic_energy": "O 72%, Li 21%", "motion": "stretches Li–O"}, {"frequency_cm-1": 507, "symmetry": "B2u (∥ b)", "relative_intensity": 42, "raman_active": false, "kinetic_energy": "Li 67%, O 29%", "motion": "stretches Li–O"}, {"frequency_cm-1": 508, "symmetry": "B2g", "relative_intensity": null, "raman_active": true, "kinetic_energy": "O 60%, Li 34%", "motion": "stretches Li–O"}, {"frequency_cm-1": 513, "symmetry": "B1u (∥ c)", "relative_intensity": 0, "raman_active": false, "kinetic_energy": "O 55%, Li 37%"}, {"frequency_cm-1": 516, "symmetry": "Au", "relative_intensity": null, "raman_active": false, "kinetic_energy": "Li 82%, O 18%", "motion": "stretches Li–O"}, {"frequency_cm-1": 517, "symmetry": "B3u (∥ a)", "relative_intensity": 100, "raman_active": false, "kinetic_energy": "O 72%, Li 24%", "motion": "stretches Li–O"}, {"frequency_cm-1": 521, "symmetry": "B1u (∥ c)", "relative_intensity": 18, "raman_active": false, "kinetic_energy": "Li 81%, O 18%", "motion": "stretches Li–O"}, {"frequency_cm-1": 524, "symmetry": "Ag", "relative_intensity": null, "raman_active": true, "kinetic_energy": "O 75%, Li 23%"}, {"frequency_cm-1": 533, "symmetry": "B1g", "relative_intensity": null, "raman_active": true, "kinetic_energy": "Li 95%", "motion": "stretches Li–O"}, {"frequency_cm-1": 536, "symmetry": "B3g", "relative_intensity": null, "raman_active": true, "kinetic_energy": "O 92%"}, {"frequency_cm-1": 537, "symmetry": "Au", "relative_intensity": null, "raman_active": false, "kinetic_energy": "Li 95%", "motion": "stretches Li–O"}, {"frequency_cm-1": 551, "symmetry": "B2u (∥ b)", "relative_intensity": 1, "raman_active": false, "kinetic_energy": "Li 51%, O 46%", "motion": "stretches Li–O"}, {"frequency_cm-1": 554, "symmetry": "Ag", "relative_intensity": null, "raman_active": true, "kinetic_energy": "Li 69%, O 31%"}, {"frequency_cm-1": 555, "symmetry": "B2g", "relative_intensity": null, "raman_active": true, "kinetic_energy": "Li 93%", "motion": "stretches Li–O"}, {"frequency_cm-1": 561, "symmetry": "B2u (∥ b)", "relative_intensity": 43, "raman_active": false, "kinetic_energy": "Li 77%, O 21%", "motion": "stretches Li–O"}, {"frequency_cm-1": 563, "symmetry": "B3u (∥ a)", "relative_intensity": 15, "raman_active": false, "kinetic_energy": "Li 82%", "motion": "stretches Li–O"}, {"frequency_cm-1": 569, "symmetry": "B3u (∥ a)", "relative_intensity": 0, "raman_active": false, "kinetic_energy": "Li 95%", "motion": "stretches Li–O"}, {"frequency_cm-1": 571, "symmetry": "Ag", "relative_intensity": null, "raman_active": true, "kinetic_energy": "Li 67%, O 31%"}, {"frequency_cm-1": 575, "symmetry": "B3g", "relative_intensity": null, "raman_active": true, "kinetic_energy": "O 61%, Li 36%", "motion": "stretches Li–O"}, {"frequency_cm-1": 578, "symmetry": "B1g", "relative_intensity": null, "raman_active": true, "kinetic_energy": "Li 98%", "motion": "stretches Li–O"}, {"frequency_cm-1": 579, "symmetry": "B3g", "relative_intensity": null, "raman_active": true, "kinetic_energy": "Li 70%, O 24%", "motion": "stretches Li–O"}, {"frequency_cm-1": 593, "symmetry": "B1u (∥ c)", "relative_intensity": 0, "raman_active": false, "kinetic_energy": "O 52%, Li 47%", "motion": "stretches Li–O"}, {"frequency_cm-1": 600, "symmetry": "B1u (∥ c)", "relative_intensity": 2, "raman_active": false, "kinetic_energy": "O 53%, Li 45%"}, {"frequency_cm-1": 602, "symmetry": "B3g", "relative_intensity": null, "raman_active": true, "kinetic_energy": "Li 82%, O 15%", "motion": "stretches Li–O"}, {"frequency_cm-1": 614, "symmetry": "Ag", "relative_intensity": null, "raman_active": true, "kinetic_energy": "O 77%, Li 22%"}, {"frequency_cm-1": 618, "symmetry": "B2g", "relative_intensity": null, "raman_active": true, "kinetic_energy": "Li 81%", "motion": "stretches Li–O"}, {"frequency_cm-1": 623, "symmetry": "B2u (∥ b)", "relative_intensity": 3, "raman_active": false, "kinetic_energy": "O 55%, Li 35%"}, {"frequency_cm-1": 630, "symmetry": "B3u (∥ a)", "relative_intensity": 0, "raman_active": false, "kinetic_energy": "Li 89%", "motion": "stretches Li–O"}, {"frequency_cm-1": 641, "symmetry": "Ag", "relative_intensity": null, "raman_active": true, "kinetic_energy": "Li 78%, O 22%", "motion": "stretches Li–O"}, {"frequency_cm-1": 683, "symmetry": "B1u (∥ c)", "relative_intensity": 2, "raman_active": false, "kinetic_energy": "Li 65%, O 35%", "motion": "stretches Li–O"}, {"frequency_cm-1": 702, "symmetry": "Ag", "relative_intensity": null, "raman_active": true, "kinetic_energy": "O 84%, Li 15%"}, {"frequency_cm-1": 736, "symmetry": "Ag", "relative_intensity": null, "raman_active": true, "kinetic_energy": "O 57%, Li 42%", "motion": "stretches Li–O"}, {"frequency_cm-1": 743, "symmetry": "B1u (∥ c)", "relative_intensity": 2, "raman_active": false, "kinetic_energy": "Li 52%, O 46%", "motion": "stretches Li–O"}]}, "ground_state": {"method": "r²SCAN", "program": "dft", "energy_above_hull_meV_per_atom": 0, "magnetic_order": "none"}, "notes_on_the_results": {"notes": ["The Born charges, as means over directions and each element's atoms, are 1.20 for K, 0.98 for Li, 4.34 for Zr and −2.08 for O. A line's dipole needn't follow from the mean Born charges, since their principal values run from 0.67 to 1.26 for Li, from 3.14 to 5.83 for Zr and from −3.04 to −1.49 for O."]}, "run_times": {"this_property": ["r²SCAN DFPT Γ-point phonons, permittivity and Born charges with their ground state (33 atoms, 32 k-points, further k-points of its own for the field's response): 5.9 min on 4 vCPUs (Intel Xeon Platinum 8375C)."]}}